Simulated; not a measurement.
{"formula": "AgAu2F8", "space_group": "P-1", "property": "orbital make-up of the electronic states", "method": {"name": "r²SCAN+rVV10, with Löwdin's projections of the states", "program": "our DFT code", "known_error": "In our tests on 61 crystals, our DFT code and VASP agreed within 0.05 eV on a centre and 1 point on a share nine times in ten, but another choice of orbitals often changes a share by 10 to 60% of itself, and typically moves a centre by 0.1 eV, or by 0.3 for an early metal's d and 0.7 for a metal's p."}, "notes": ["Our DFT code projects the states on free atoms' orbitals, made orthogonal by Löwdin's method, and our own script averages over energy, so counts and shares are approximate.", "A shell's centre is the mean energy of the middle 80% of its filled states, over all its element's atoms, and its marks are the means around their 10% and 90% points. Its count includes its share of the bonds, so a formally empty shell has one too.", "What a shell has below the lowest energy that is counted, as in the 2s bands of N, O and F, is left out, so its count can be short.", "Energies are from the valence-band top, and states are counted down to −12 eV. A shell may have gaps between its marks, so its centre is a mean and needn't be a level. Weight in a distant band can pull a mark far out, and the centre too.", "The shares of the highest filled and the lowest empty state are means over any states that are degenerate with them. Those within 0.3 eV can differ, since a flatter band nearby can outweigh that state.", "The rest of the states lies in shells that aren't named, such as most elements' outer s, or in no orbital, as between the atoms. Most metals' empty p shells aren't projected on, so their neighbours' counts and shares take in part of that weight.", "These states are calculated without spin–orbit coupling, which would split Au 5d.", "The remaining notes are on the crystal's structure and ground state.", "Without a U, the gap in r²SCAN+rVV10 of a compound with moments on an open d shell can be several times too narrow.", "r²SCAN+rVV10 can choose the wrong magnetic order, or give one to a crystal that really has none."], "caution": "The crystal's structure or ground state is in some doubt; see the notes after the results.", "values": {"filled_shells": {"Ag 4d": {"electrons_per_atom": 9.3, "centre_eV": -2.26, "lower_mark_eV": -4.8, "upper_mark_eV": -0.8}, "Au 5d": {"electrons_per_atom": 8.6, "centre_eV": -2.96, "lower_mark_eV": -6.2, "upper_mark_eV": -0.5}, "F 2p": {"electrons_per_atom": 5.5, "centre_eV": -3.29, "lower_mark_eV": -6.0, "upper_mark_eV": -0.8}}, "shares_within_0.3_eV_of_the_valence_band_top_percent": {"F 2p": 48, "Au 5d": 27, "Ag 4d": 23, "the rest": 2}, "shares_within_0.3_eV_of_the_conduction_band_bottom_percent": {"Ag 4d": 52, "F 2p": 36, "Au 5d": 9, "the rest": 3}, "shares_of_the_highest_filled_state_percent": {"F 2p": 48, "Au 5d": 28, "Ag 4d": 22, "the rest": 2}, "shares_of_the_lowest_empty_state_percent": {"Ag 4d": 50, "F 2p": 34, "Au 5d": 11, "the rest": 4}}, "structure": {"cell": {"a": 5.117, "b": 5.577, "c": 6.064, "alpha": 65.61, "beta": 85.08, "gamma": 85.2}, "sites": [["Ag", "1a", 0, 0, 0], ["Au", "2i", 0.2513, 0.3012, 0.3692], ["F", "2i", 0.2605, 0.6488, 0.1025], ["F", "2i", 0.2367, 0.4384, 0.6122], ["F", "2i", 0.2361, -0.044, 0.6292], ["F", "2i", 0.2849, 0.1486, 0.1293]], "relaxed_in": "r²SCAN+rVV10", "starting_structure": "a calculated one from the Alexandria database"}, "ground_state": {"method": "r²SCAN+rVV10", "program": "our DFT code", "energy_above_hull_meV_per_atom": 15, "magnetic_order": "antiferromagnetic", "kind_of_order_is_decided_in_this_method": false}, "notes_on_the_results": {"notes": ["The remaining notes are on the crystal's structure and ground state.", "The crystal's relaxation moved far from the starting structure.", "The crystal lies 15 meV per atom above another structure of this formula, a measured one (COD 1509209) in space group P2_1/c.", "The magnetic order is undecided, since the lowest states are too close to rank with confidence.", "The gap depends on the order: in r²SCAN+rVV10 and on the same k-points, another state, with a net moment of 1.0 μB per formula unit, has a gap that is 0.07 eV narrower."]}, "run_times": {"this_property": ["Our DFT code, r²SCAN+rVV10 single point with density of states (22 atoms, 120 k-points, 720-point k-mesh for the density of states, spin-polarised): 1.7 min on 16 vCPUs (AMD EPYC)."]}}